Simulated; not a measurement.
{"material": "Two layers of Bi₂Se₃, antiparallel", "series": ["One layer on Bi₂Se₃, antiparallel, on a common lattice: the upper layer changes", "Bi₂Se₃ on one layer, antiparallel, on a common lattice: the lower layer changes", "Bilayers of one compound, of Bi₂Se₃'s type, in which one layer is the mirror image of the other: the compound changes"], "method": "Plane-wave PAW DFT in VASP, with static nuclei and a dipole correction, for a free-standing stack. It's relaxed in r²SCAN+rVV10 at 380 eV and 9×9 k-points, and again in each of rev-vdW-DF2, optB86b-vdW and LDA, on that method's own lattice. The lattice is the lone layer's. HSE06-D3(BJ) gives single points on the r²SCAN+rVV10 structures, at 380 eV and 9×9 k-points. Levels are generalised Kohn–Sham ones, on the mesh and the lines of symmetry, or for HSE06 on its mesh and at the main method's edges and valleys. Spin–orbit coupling is left out unless it's named, and starts with spin were tried in r²SCAN+rVV10. Each layer's type of structure is assumed, and it may never have been made in that form. The whole upper layer is shifted along the cell's long diagonal, and at each shift only its mean place in the plane is held. Each stacking keeps its symmetry, which in the hollows is threefold. Barriers and stresses are read from a Fourier series through those energies and slopes. Real bilayers switch by moving their walls, so the barrier gives no coercive field. The FFT grids are set by hand, so that compared runs share them, and VASP warns wherever one is under its accurate size.", "definitions": "In the eclipsed stacking the facing anions lie over each other, and the hollow ones are a third and two thirds of the cell's long diagonal from it. A stacking's letters are its planes' sites from the bottom, with capitals for the anions and a space between layers. Two layers are parallel if the sites run the same way from the first plane of each to its second. The binding energy is against the layers alone on the same lattice, per area of one interface, and a spacing is between the facing planes of atoms. The potential's step is the electrostatic potential in the vacuum above less that below, and so is positive where the dipole points up. An electron's vacuum level is that much higher below than above. The polarisation is the dipole per area, which is ε₀ times the step. The moved electrons are those that cross the middle of a gap as the layers are put together.", "known_errors": ["Against measurements, r²SCAN+rVV10's mean absolute error, as a share of their mean, is 16% for the steps of BN's and four dichalcogenides' parallel stacks of 2 to 6 layers (chiefly Wang et al., arXiv:2108.07659, and Cao et al., arXiv:2407.20303; 14 values, mostly too low; 18% in changes between like cases, with 13 of 16 the right way; mark met); 2.8% for a BN bilayer's steps up to 1.7 GPa (arXiv:2609.30491; 5 values, mostly too high; 13% in changes between like cases, with 10 of 10 the right way; mark met); 6% for the splittings at K between the layers of WSe₂ (2 values; 36% in changes between like cases, with 1 of 1 the right way; mark met); 7% for bilayers' shear modes (10 values, mostly too low; 29% in changes between like cases, with 4 of 4 the right way; mark met); 6% for their breathing modes (7 values, mostly too low; 48% in changes between like cases, with 5 of 5 the right way; mark met); 51% for a shear wall's width in WS₂ (Weston et al., arXiv:1911.12664, who don't define it; 1 value, too high; mark missed); 0.3% for hexagonal layers' lattice constants, against their bulk crystals' (11 values, mostly too high; 2.2% in changes between like cases, with 53 of 53 the right way; mark met); 1.6% for the distances between layers' middles, against their bulk crystals' (13 values, mostly too high; 3.4% in changes between like cases, with 67 of 67 the right way; mark met). The marks are our own, and were set beforehand.", "Barriers and binding energies weren't checked against measurements. In an early sample of these bilayers, the bridge's energy differs from the RPA's by 6% (40 cases, and 30% at worst) in r²SCAN+rVV10, and by 77% (40 cases, mostly above, and 124% at worst) in HSE06-D3(BJ). Neither the RPA nor HSE06-D3(BJ) has its own spacings, on which that energy depends steeply.", "The LDA has no long-range dispersion. Its binding energies in an early sample of bilayers differ from r²SCAN+rVV10's by 34% (144 cases, mostly below, and 50% at worst).", "In an early sample, Quantum ESPRESSO differs from VASP by 7% (47 cases, mostly below, and at worst −9.9 against +1.9 mV) in the step, and 11% (56 cases, mostly below, and 18% at worst) in the bridge's energy. Each such percentage is the sum of the differences' sizes over the sum of the values'. A later case can differ by more than the sample's worst.", "A Janus layer's own step differs between the codes through Quantum ESPRESSO's potentials, which were made for PBE. In one MoSSe layer its step is 11% under VASP's with PseudoDojo's and 5% over with SG15's, while harder potentials move VASP's by under 2%.", "Band edges and gaps weren't checked against measurements. These methods' gaps, HSE06's included, are usually under a free layer's quasiparticle gap.", "That coupling would move an edge on those atoms by tenths of an eV, and usually narrow the gap."], "layers_from_the_bottom": [{"layer": "Bi₂Se₃", "structure": "of Bi₂Se₃'s type", "r²SCAN+rVV10": {"own_lattice_constant_A": 4.127, "strain_percent": 0.0, "size_of_its_own_step_V": 0.0}}], "symmetry": "The two hollow stackings are each other's mirror images, with the same energy and opposite dipoles. So only the first is listed, and the bridge and the eclipsed stacking have no vertical dipole.", "lattice_constant_A": {"r²SCAN+rVV10": 4.127, "rev-vdW-DF2": 4.141, "optB86b-vdW": 4.131, "LDA": 4.077}, "binding_energy_in_the_lower_hollow_meV_per_A2": {"r²SCAN+rVV10": 17.88, "LDA": 15.35}, "stackings": {"first hollow": {"sites": "AbCaB CbAcB", "spacing_A": {"r²SCAN+rVV10": 2.883, "rev-vdW-DF2": 2.737, "optB86b-vdW": 2.741, "LDA": 2.54}, "potential's_step_mV": {"r²SCAN+rVV10": 12.2, "rev-vdW-DF2": 24.3, "optB86b-vdW": 24.2, "LDA": 34.1, "HSE06-D3(BJ)": 9.9}, "upward_force_left_on_the_upper_layer_eV_per_A_per_cell": {"HSE06-D3(BJ)": -0.137}, "electrons_moved_up_1e12_per_cm2": {"r²SCAN+rVV10": [-0.37]}, "rise_of_the_mean_potential_at_the_atoms_between_the_layers_mV": {"r²SCAN+rVV10": 9.1, "rev-vdW-DF2": 18.5, "optB86b-vdW": 18.8, "LDA": 24.7, "HSE06": 7.0}, "shear_mode_of_rigid_layers_per_cm": {"r²SCAN+rVV10": 11.3, "optB86b-vdW": 12.1, "LDA": 13.9}, "breathing_mode_of_rigid_layers_per_cm": {"r²SCAN+rVV10": 19.1, "rev-vdW-DF2": 19.8, "optB86b-vdW": 19.8, "LDA": 23.4}, "gap_eV": {"r²SCAN+rVV10": 0.882, "rev-vdW-DF2": 0.551, "optB86b-vdW": 0.579, "LDA": 0.425, "HSE06": 1.094}, "valence_and_conduction_edges_against_the_vacuum_above_eV": {"r²SCAN+rVV10": [-5.891, -5.009], "rev-vdW-DF2": [-5.806, -5.254], "optB86b-vdW": [-5.756, -5.177], "LDA": [-5.705, -5.28], "HSE06": [-6.062, -4.967]}, "their_places": {"r²SCAN+rVV10": ["0.08 of the way from Γ to K, with 48% and 52% on the layers from the bottom", "Γ, with 55% and 45% on the layers from the bottom"], "HSE06": ["0.05 of the way from Γ to M, with 48% and 52% on the layers from the bottom", "Γ, with 55% and 45% on the layers from the bottom"]}}, "bridge": {"sites": "midway between the hollows", "energy_over_the_first_hollow_meV_per_cell": {"r²SCAN+rVV10": 25.7, "LDA": 34.75, "HSE06-D3(BJ)": 42.89}, "spacing_A": {"r²SCAN+rVV10": 3.045, "LDA": 2.709}, "upward_force_left_on_the_upper_layer_eV_per_A_per_cell": {"HSE06-D3(BJ)": -0.129}}, "eclipsed": {"sites": "AbCaB BaCbA", "energy_over_the_first_hollow_meV_per_cell": {"r²SCAN+rVV10": 113.35, "LDA": 133.77, "HSE06-D3(BJ)": 187.9}, "spacing_A": {"r²SCAN+rVV10": 3.731, "rev-vdW-DF2": 3.626, "optB86b-vdW": 3.625, "LDA": 3.486}, "upward_force_left_on_the_upper_layer_eV_per_A_per_cell": {"HSE06-D3(BJ)": -0.093}}}, "sliding_between_the_hollows": {"change_in_the_step_from_the_first_to_the_second_mV": {"r²SCAN+rVV10": -24.4, "rev-vdW-DF2": -48.6, "optB86b-vdW": -48.4, "LDA": -68.1, "HSE06-D3(BJ)": -19.7}, "half_the_change_in_polarisation_pC_per_m": {"r²SCAN+rVV10": 0.108, "rev-vdW-DF2": 0.215, "optB86b-vdW": 0.214, "LDA": 0.302, "HSE06-D3(BJ)": 0.087}, "methods_agree_on_that_change's_sign": "yes", "barrier_from_the_lower_hollow_meV_per_cell": {"r²SCAN+rVV10": 25.7, "LDA": 34.75}, "barrier_from_the_lower_hollow_meV_per_A2": {"r²SCAN+rVV10": 1.742, "LDA": 2.414}, "largest_shear_stress_out_of_the_lower_hollow_MPa": {"r²SCAN+rVV10": 374.0, "LDA": 529.0}}, "lone_wall_between_opposite_domains": {"model": "These are worked out from each method's sliding curve and the layer's stiffness, by the continuum Frenkel–Kontorova model of two flat sheets that share the strain, and not from a cell with a wall in it. A shear wall runs along the slip, and a tensile one across it. The width is the slip over its steepest gradient.", "layer's_C11_and_C12_N_per_m": {"r²SCAN+rVV10": [72.4, 19.8], "rev-vdW-DF2": [65.4, 17.2], "optB86b-vdW": [65.8, 17.8], "LDA": [69.8, 19.3]}, "shear_wall's_energy_eV_per_nm": {"r²SCAN+rVV10": 0.854, "optB86b-vdW": 0.867, "LDA": 0.982}, "shear_wall's_width_nm": {"r²SCAN+rVV10": 3.66, "optB86b-vdW": 3.3, "LDA": 3.01}, "tensile_wall's_energy_eV_per_nm": {"r²SCAN+rVV10": 1.417, "optB86b-vdW": 1.436, "LDA": 1.634}, "tensile_wall's_width_nm": {"r²SCAN+rVV10": 6.07, "optB86b-vdW": 5.46, "LDA": 5.0}}, "r²SCAN+rVV10_along_the_long_diagonal": {"shift_from_the_eclipsed_stacking_A": [0.0, 1.191, 2.383, 2.978, 3.574], "energy_meV_per_cell": [113.35, 75.17, 0.0, 14.83, 25.7], "spacing_A": [3.731, 3.385, 2.883, 2.969, 3.045], "potential's_step_mV": [0.0, 0.6, 12.2, 7.0, 0.0]}, "r²SCAN+rVV10_structure_in_the_first_hollow": {"cell_A": [[3.5742, -2.0635, 0.0], [3.5742, 2.0635, 0.0], [0.0, 0.0, 32.0]], "fractional_positions": {"Se": "0.0000 0.0000 0.2356; 0.6667 0.6667 0.3452; 0.3333 0.3333 0.4550; 0.6667 0.6667 0.5451; 0.0000 0.0000 0.6548; 0.3333 0.3333 0.7644", "Bi": "0.3333 0.3333 0.2844; 0.0000 0.0000 0.4060; 0.3333 0.3333 0.5940; 0.6667 0.6667 0.7156"}}, "run_times": ["r²SCAN+rVV10 relaxation in VASP, 3 runs (5 atoms): 125 to 232 s each on 8 vCPUs (AMD EPYC).", "r²SCAN+rVV10 relaxation in VASP, 8 runs (5 to 10 atoms): 180 to 1,461 s each on 16 vCPUs (AMD EPYC, Intel Xeon).", "r²SCAN+rVV10 single point and bands in VASP (10 atoms): 205 s on 32 vCPUs (AMD EPYC).", "r²SCAN+rVV10 single points in VASP (10 atoms): 828 s on 16 vCPUs (AMD EPYC).", "rev-vdW-DF2 relaxation in VASP, 6 runs (5 to 10 atoms): 67 to 517 s each on 8 vCPUs (AMD EPYC, Intel Xeon).", "rev-vdW-DF2 relaxation in VASP, 3 runs (10 atoms): 512 to 829 s each on 16 vCPUs (AMD EPYC).", "rev-vdW-DF2 single point and bands in VASP (10 atoms): 193 s on 16 vCPUs (AMD EPYC).", "rev-vdW-DF2 single point and bands with spin–orbit coupling in VASP (10 atoms): 1,254 s on 32 vCPUs (AMD EPYC).", "rev-vdW-DF2 single points in VASP (10 atoms): 530 s on 8 vCPUs (AMD EPYC).", "optB86b-vdW relaxation in VASP, 6 runs (5 to 10 atoms): 60 to 363 s each on 8 vCPUs (AMD EPYC).", "optB86b-vdW relaxation in VASP, 3 runs (10 atoms): 463 to 640 s each on 16 vCPUs (AMD EPYC).", "optB86b-vdW single point and bands in VASP (10 atoms): 177 s on 16 vCPUs (AMD EPYC).", "optB86b-vdW single points in VASP (10 atoms): 672 s on 8 vCPUs (AMD EPYC).", "LDA relaxation in VASP, 6 runs (5 to 10 atoms): 47 to 293 s each on 8 vCPUs (AMD EPYC, Intel Xeon).", "LDA relaxation in VASP, 3 runs (10 atoms): 481 to 633 s each on 16 vCPUs (AMD EPYC).", "LDA single point and bands in VASP (10 atoms): 140 s on 16 vCPUs (AMD EPYC).", "LDA single points in VASP (10 atoms): 574 s on 8 vCPUs (AMD EPYC).", "HSE06-D3(BJ) single point in VASP, 3 runs (10 atoms): 2,103 to 9,570 s each on 32 vCPUs (AMD EPYC, Intel Xeon).", "r²SCAN+rVV10 single points with spin in VASP (10 atoms): 806 s on 16 vCPUs (AMD EPYC).", "r²SCAN+rVV10 single points of the layers, together and alone, in VASP (10 atoms): 349 s on 16 vCPUs (AMD EPYC)."]}